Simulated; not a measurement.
{"formula": "VRu4Si3", "space_group": "P4/mmm", "property": "magnetic moments under pressure", "method": {"name": "r²SCAN, from cells of slightly less and more volume with the shape and atoms relaxed, at 0 K", "program": "dft", "known_error": "In our tests of r²SCAN on three strongly magnetic metals, the net moment's fall with pressure was within 12% of the measured one in two of them, but three times too small in YFe₂, and in 29 crystals whose d ln m/d ln V was 1 or more, another meta-GGA found no magnetic order in half, and typically differed by a factor of two in the rest."}, "notes": ["The remaining notes are on the crystal's structure and ground state.", "r²SCAN can give a metal moments that are too large, or that the real one lacks, and can choose the wrong order."], "caution": "Some of these results are doubtful; see the notes after them.", "structure": {"cell": {"a": 4.142, "c": 5.863}, "sites": [["V", "1a", 0, 0, 0], ["Ru", "4i", 0, 0.5, 0.2579], ["Si", "1b", 0, 0, 0.5], ["Si", "1c", 0.5, 0.5, 0], ["Si", "1d", 0.5, 0.5, 0.5]], "relaxed_in": "r²SCAN", "starting_structure": "a calculated one from the Alexandria database"}, "values": {"log_moment_slope_with_log_volume": 0.8, "hydrostatic_bulk_modulus_GPa": 277}, "ground_state": {"method": "r²SCAN", "program": "dft", "energy_above_hull_meV_per_atom": 11, "magnetic_order": "antiferromagnetic"}, "notes_on_the_results": {"notes": ["With 2% less and more volume (steps of 0.02 in ln V), and the shape and atoms relaxed, in the same magnetic order, the pressure changes by +5.80 and −5.27 GPa, which is a bulk modulus of 277 GPa. Each 1% of volume changes a by 0.33% and c by 0.35%.", "The integral of the spin density's size, which is 0.17 μB per atom, changes by −1.70% when squeezed and by +1.51% when stretched, so d ln m/d ln V is 0.80.", "Its elastic constants didn't settle whether the structure is mechanically stable, and these results are for it with its symmetry kept."]}, "run_times": {"this_property": ["r²SCAN relaxation in a fixed cell, 5 runs (16 atoms, 432 k-points, spin-polarised): from 18 s (1 step) to 31 s (3 steps) on 16 vCPUs (AMD EPYC), summing to 2.0 min."]}}